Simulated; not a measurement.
{"formula": "W2MoMn3B4", "space_group": "Amm2", "property": "plasma frequency and Fermi velocity", "method": {"name": "r²SCAN", "program": "The DFT code and BoltzTraP2 26.3.1", "known_error": "In our tests on 28 metals, its plasma frequencies missed the measured ones by 13% in the median and were mostly too high, most of all in the magnets Fe and FeSn, at 1.7 and 2.6 times the measured."}, "notes": ["BoltzTraP2 interpolated the bands from 1188 irreducible k-points. The sums over the Fermi surface are at 300 K, without spin–orbit coupling. The plasma frequency is Drude's, unscreened. All electrons are taken to have one mean free path λ, which isn't calculated. Correlations that make electrons heavier are left out.", "These are the figures of the magnetic order that is given, and can change much with that order.", "The remaining notes are on the crystal's structure and ground state.", "r²SCAN can give a metal moments that are too large, or that the real one lacks, and can choose the wrong order."], "values": {"plasma_frequency_eV": 2.24, "rms_fermi_velocity_1e5_m_per_s": 2.55, "resistivity_times_mean_free_path_1e-16_ohm_m2": 27.0, "lowest_plasma_frequency_eV": 2.09, "highest_plasma_frequency_eV": 2.49, "resistivity_times_mean_free_path_along_best_axis_1e-16_ohm_m2": 23.1, "resistivity_times_mean_free_path_along_worst_axis_1e-16_ohm_m2": 30.1}, "structure": {"cell": {"a": 3.14, "b": 8.105, "c": 8.061}, "sites": [["W", "4d", 0, 0.1771, 0], ["Mo", "2a", 0, 0, 0.3265], ["Mn", "2a", 0, 0, 0.6797], ["Mn", "4e", 0.5, 0.2464, 0.7493], ["B", "2b", 0.5, 0, 0.1134], ["B", "2b", 0.5, 0, 0.88], ["B", "4e", 0.5, 0.1108, 0.5088]], "relaxed_in": "r²SCAN", "starting_structure": "a calculated one, made by putting other elements into a structure from the Materials Project or the Crystallography Open Database and relaxing it with the learned potential PET-OMat"}, "ground_state": {"method": "r²SCAN", "program": "dft", "energy_above_hull_meV_per_atom": 18, "magnetic_order": "antiferromagnetic"}, "notes_on_the_results": {"notes": ["The plasma frequency is 2.49 eV along c, 2.11 along a and 2.09 along b, with a root mean square of 2.24. On their own k-mesh, these sums have 0.30 states per eV and atom at the Fermi level.", "The resistivity times λ is 23.1 × 10⁻¹⁶ Ω m² along c, 28.9 along b and 30.1 along a, with a harmonic mean of 27.0."]}, "run_times": {"this_property": ["r²SCAN single point with band energies, 9 runs (20 atoms, 396 k-points, spin-polarised): from 33 s (bands at 74 k-points) to 1.8 min (bands at 396 k-points) on 16 vCPUs (AMD EPYC), summing to 12 min.", "BoltzTraP2, band interpolation and Boltzmann transport, 4 runs (20 atoms, 14 bands): from 4 s (74 irreducible k-points) to 10 s (1,188 irreducible k-points) on 4 vCPUs (AMD EPYC), summing to 23 s.", "Together these used 3.1 vCPU-hours."]}}